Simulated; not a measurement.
{"formula": "HfAs", "space_group": "P6_3/mmc", "property": "Seebeck coefficient against doping and temperature", "of": {"carriers": "holes"}, "method": {"name": "Boltzmann equation at a constant relaxation time, on r²SCAN's bands with spin–orbit coupling", "program": "The DFT code and BoltzTraP2 26.3.1", "known_error": "In our tests on six undoped semimetals at 300 K, it had the wrong sign in four, and missed the measured coefficients by 9 to 177 μV/K. In later tests with the DFT code on ScAs and WSi₂, whose bands overlap by over 1 eV, it had the right signs, and missed their small coefficients by up to 7 μV/K. Our only test on a doped crystal whose bands overlap by over 0.1 eV in r²SCAN was Cu₃SbSe₄, which is really a semiconductor, and there it missed measured coefficients by up to 340 μV/K. Our checks add no k-points between the lines that a note describes, so a value can occasionally be off by several times what they show, above all where many bands cross near an edge, as in a supercell."}, "notes": ["Each mass is that of one parabolic band with as many holes and the same conductivity or Seebeck coefficient. Those are of the holes alone, and count the undoped crystal's own among them.", "The values without an axis are for grains of all orientations side by side.", "While one sign of carrier conducts, the coefficient depends on how the relaxation time changes with energy, and not on its length. The second set of values has scattering in proportion to the density of states, which in doped crystals missed measurements by more, nearly always falling short, and sometimes had the wrong sign. Among undoped semimetals it had the measured sign in CoSi, NbP, NbAs, TaAs and ScAs, but on r²SCAN's bands not in Fe₂VAl.", "Doping only moves the Fermi level in the static crystal's bands, which is crude at 10²¹ per cm³. Phonon drag and polarons are left out, and whether the crystal can be so doped or so heated isn't calculated."], "caution": "Some of these results are doubtful; see the notes after them.", "structure": {"cell": {"a": 3.793, "c": 12.684}, "sites": [["Hf", "4f", "1/3", "2/3", 0.6172], ["As", "2a", 0, 0, 0], ["As", "2c", "1/3", "2/3", 0.25]], "relaxed_in": "r²SCAN", "starting_structure": "a calculated one from the Materials Project"}, "values": {"net_doping_per_cm3": [1e+18, 1e+19, 1e+20, 1e+21], "seebeck_coefficient_microvolt_per_K": {"300 K": [-17, -17, -17, -6], "600 K": [-24, -24, -23, -5], "900 K": [-25, -25, -23, -4]}, "seebeck_coefficient_with_scattering_by_density_of_states_microvolt_per_K": {"300 K": [-8, -8, -8, 4], "600 K": [-8, -8, -7, 7], "900 K": [-4, -4, -3, 9]}, "seebeck_coefficient_by_axis_microvolt_per_K": {"a": {"300 K": [-13, -13, -13, -1], "600 K": [-18, -18, -16, 1], "900 K": [-17, -16, -15, 3]}, "c": {"300 K": [-36, -36, -37, -33], "600 K": [-54, -54, -54, -40], "900 K": [-63, -63, -62, -42]}}, "conductivity_over_relaxation_time_1e18_per_ohm_m_s": {"300 K": [150, 140, 140, 130], "600 K": [150, 150, 150, 140], "900 K": [160, 160, 160, 150]}, "conductivity_over_relaxation_time_by_axis_1e18_per_ohm_m_s": {"a": {"300 K": [180, 180, 170, 160], "600 K": [180, 180, 180, 170], "900 K": [200, 200, 200, 190]}, "c": {"300 K": [82, 81, 79, 54], "600 K": [83, 83, 81, 63], "900 K": [88, 88, 87, 73]}}, "undoped_seebeck_coefficient_microvolt_per_K": {"300 K": -17, "600 K": -24, "900 K": -25}, "undoped_seebeck_coefficient_with_scattering_by_density_of_states_microvolt_per_K": {"300 K": -8, "600 K": -8, "900 K": -5}, "undoped_seebeck_coefficient_by_axis_microvolt_per_K": {"a": {"300 K": -13, "600 K": -18, "900 K": -17}, "c": {"300 K": -36, "600 K": -54, "900 K": -63}}, "undoped_conductivity_over_relaxation_time_1e18_per_ohm_m_s": {"300 K": 150, "600 K": 150, "900 K": 160}, "undoped_conductivity_over_relaxation_time_by_axis_1e18_per_ohm_m_s": {"a": {"300 K": 180, "600 K": 180, "900 K": 200}, "c": {"300 K": 82, "600 K": 83, "900 K": 88}}, "undoped_carriers_of_each_sign_per_cm3": {"300 K": 8.9e+20, "600 K": 9.9e+20, "900 K": 1.1e+21}, "fermi_level_below_the_valence_band_top_eV": {"300 K": [0.56, 0.56, 0.57, 0.64], "600 K": [0.57, 0.57, 0.57, 0.64], "900 K": [0.57, 0.57, 0.58, 0.65]}, "conductivity_mass_in_electron_masses": {"300 K": [0.35, 0.35, 0.35, 0.4], "600 K": [0.37, 0.37, 0.37, 0.42], "900 K": [0.39, 0.39, 0.4, 0.44]}, "seebeck_mass_in_electron_masses": {"300 K": [0.69, 0.69, 0.71, 1.0], "600 K": [0.81, 0.81, 0.83, 1.1], "900 K": [0.9, 0.9, 0.91, 1.1]}, "overlap_of_these_bands_eV": 0.82}, "ground_state": {"method": "r²SCAN", "program": "dft", "energy_above_hull_meV_per_atom": 0, "magnetic_order": "none"}, "notes_on_the_results": {"notes": ["The undoped crystal's own electrons and holes change the coefficient by 10 μV/K or more up to 10²¹ per cm³ at 300 K, up to 10²¹ at 600 K and up to 10²¹ at 900 K, and the second set's often at heavier doping and lower temperature too. Those values, of which some even have their sign reversed, hang on the overlap, and on giving electrons and holes the same relaxation time. r²SCAN can close a real gap. HSE06 gives these bands no gap.", "The bands have an overlap of 0.82 eV, against an overlap of 1.00 eV without spin–orbit coupling. A narrow gap or an overlap can change much with the method, and these results with it.", "The sums count the calculated bands' states within 1.2 eV of the band edges, with BoltzTraP2's limit on the Fermi function's argument (fd._FD_XMAX) set to 60. For the second set, our script finds the mean squared velocity at each energy in bins of 0.005 meV, on up to eight randomly shifted k-meshes.", "BoltzTraP2 interpolated the bands from 1,925 k-points that symmetry leaves distinct, and misses further points in and around the overlap by about 3 meV. The crystal's lattice planes lie up to 12.7 Å apart, so each k-point near a band edge was put on a line of 12 across the zone, at right angles to those planes. As a check, the sums were repeated with lines of half as many, and with a Fourier series that is smoother from one line to the next, and on a coarser mesh of the interpolated bands, each time with other random shifts. That changes the given tables of Seebeck coefficients and conductivities by 2% or less, with a coefficient's size taken as at least 86 μV/K and at most 500.", "If the real crystal has a gap, even HSE06 may leave it too narrow or closed, since the structure was relaxed without one, which can move the bonds that set it.", "The undoped values hang on the overlap, and the coefficient above all on the assumption that electrons and holes have the same relaxation time.", "No doping that was calculated gives the coefficient the carriers' own sign, so they have no power factor.", "The remaining notes are on the crystal's structure and ground state.", "Only estimates put some other structures of this formula higher, so one may still be lower. They rest partly on a stored DFT result in the DFT code's r²SCAN+rVV10, shifted by a fit to the scale of the DFT code's r²SCAN, and partly on a structure that a learned potential relaxed, and DFT didn't."]}, "run_times": {"this_property": ["r²SCAN+SOC single point with band energies, 6 runs (8 atoms, 484 k-points): from 23 s (bands at 28 k-points) to 46 s (bands at 125 k-points) on 16 vCPUs (AMD EPYC), summing to 3.7 min.", "r²SCAN+SOC single point with band energies, 6 runs (8 atoms, 484 k-points): from 2.0 min (bands at 212 k-points) to 5.5 min (bands at 211 k-points) on 4 vCPUs (Intel Xeon), summing to 20 min.", "BoltzTraP2, band interpolation and Boltzmann transport, 4 runs (8 atoms, 14 bands): from 68 s to 2.2 min (both of those: 1,925 irreducible k-points) on 4 vCPUs (AMD EPYC), summing to 7.2 min.", "Together these used 2.8 vCPU-hours."]}}